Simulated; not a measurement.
{"film": "amorphous InGaZnO₄ of low density (4.75 g/cm³)", "defect": "one H in an oxygen vacancy", "method": "Plane-wave PAW DFT in VASP 6.6.1, with the potentials In_d, Ga_d_GW, Zn, O and H, at 450 eV, in a periodic amorphous cell of about 72 metal atoms, made self-consistent at the one k-point (¼, ¼, ¼). Each run begins with a rough one in PBEsol, which in a charged cell gives a BRMIX warning, as it starts from neutral atoms. Every run is a single point at a structure that r²SCAN relaxed in our DFT code, in a cell that a learned potential had quenched. A defect's structure is a minimum from a search about one site. It needn't be the lowest there, nor its charge the stable one. The cell has one defect for about 100 O, and a uniform background cancels any charge. Its O are matched to the perfect film's by the least movement, which also names any vacant site, and a distance from the defect is from the nearest of that site and its H. r²SCAN and LAK are meta-GGAs, and HSE06 is a screened hybrid. A shift is a core electron's binding energy, as XPS sees it, less its element's mean in the perfect cell. An initial-state shift has no hole, and is that of the depth of r²SCAN's 1s level, for the metals too. A shift with the hole comes from the cost in total energy of taking an electron from one atom's O 1s, In 3d, Ga 2p or Zn 2p shell and out of the cell, while the valence electrons relax, without spin, and the atoms and the other core electrons are held. That cost less the 1s level's depth is set against its mean over eight O, or two atoms of that metal, drawn at random from the perfect cell, and the difference is added to the initial-state shift. A defect's cell is aligned with the perfect one on the levels of the half of the atoms that lie furthest from the defect. The atoms described are any hydroxyl's O, the nearest metal to any H on metal and, where electrons are trapped, the nearby metal or pair of metals whose spheres gain most s electrons in r²SCAN. Beside an H, those must also match the metals that hold the electrons in our DFT code. If that leaves no O or no metal, the most changed one is added, which is that within 4 Å whose 1s level the defect moves most, up or down. In, Ga and Zn count as bonded to O within 2.65, 2.35 and 2.5 Å, and to H within 2.45, 2.2 and 2.25, and H to O within 1.3.", "film's_making": "The film is modelled by 8 cubic, periodic and stoichiometric cells of 168 atoms, with no surface and no hydrogen of their own. A learned potential cooled each from a melt, at 10 K/ps from 1,900 to 700 K, in a swollen box that it then released, which left it less dense, with wider voids. r²SCAN relaxed the cells to zero pressure, though a cube keeps a shear stress of about 1 GPa, and aged them: it put a vacancy (neutral, and +2) or a proton at each O, or a hydride beside each metal atom, relaxed, undid that and relaxed again, and kept any form that was over 0.04 eV lower with no O–O or metal–metal bond. A wider search can still find lower ones. A sputtered or ALD film isn't made so, and its structure may differ.", "known_errors": "An initial-state shift can have the wrong sign beside a defect: in our first 450 or so defects, r²SCAN's hole added 0.4 to 1.0 eV at a hydroxyl, and took 0.3 to 1.0 eV from a metal with trapped electrons, 0.2 ± 0.1 from a hydride's metal and 0.1 ± 0.2 from an O beside a vacancy. Beside a charged defect that was alone, with no free carriers, the shifts would be roughly 0.2 eV higher for each positive charge and lower for each negative one, which can be 100% of them, and that isn't added. The few drawn atoms leave the zero of the shifts with a hole unsure by about 0.04 eV, or 8% of a shift of 0.5 eV. In five defects' cells, a cutoff of 600 eV or four k-points moved r²SCAN's shifts by at most 0.01 eV, or 2% of their mean size. Between gases, such shifts were within about 5% of those of PySCF with all electrons, though each metal had only two or three gases. No larger cell was tried, and no second code has repeated a film.", "lab_check": "Against hydroxyls' measured O 1s shifts in eight crystalline hydroxides and oxyhydroxides, r²SCAN's were 14% (0.16 eV) off on average, mostly too small, which passes our bar of 25%. LAK's and HSE06's were 12% off. In amorphous InGaZnO₄, ZnGa₂O₄ and ZnAl₂O₄, seven separations of O 1s from a metal's line, less the same in that metal's own oxide, were 92% (0.23 eV) off in r²SCAN, which misses that bar, though the sources themselves scatter by 0.1 to 0.3 eV. The shifts of metal–metal bonds in GaSe and InSe had the right sign and were 33% too small, but are too few for a test. No shift at a vacancy or a hydride was checked.", "series": "XPS shifts: single H atoms in oxygen vacancies in amorphous InGaZnO₄ of low density (4.75 g/cm³)", "cell": {"name": "cell 2, site 127", "atoms_with_no_defect": "In24 Ga24 Zn24 O96", "side_Å": 13.91, "film's_density_g/cm³": 4.75}, "charge": "−1", "hydrogen_is": "H on metal", "metals_about_the_vacant_site_in_the_perfect_film": "InGa2", "atoms_within_4_Å_of_the_defect_or_described_below,_by_their_numbers_in_this_cell,_xyz_in_Å": "the vacant site: -0.89 -0.11 -0.85; H 167: 0.00 0.00 0.00; Ga 36: 0.74 -0.92 -1.07; Ga 46: -1.82 1.23 -1.06; O 158: -0.45 -2.01 -1.96; In 16: -2.37 -1.05 -2.31; Zn 53: 1.35 -0.69 1.74; O 133: 0.52 1.01 2.38; O 96: -1.99 1.86 0.61; O 89: 1.84 -1.97 -0.03; O 131: 1.28 0.25 -2.41; Zn 69: -1.47 0.86 2.17; Zn 66: 1.85 1.96 1.17; O 100: 0.86 2.81 -0.22; O 146: -1.29 2.38 -2.53; Zn 57: 1.26 2.07 -1.87; O 156: 2.85 0.35 1.12; Zn 65: -2.70 -2.06 0.95; O 86: 0.33 -2.18 2.34; O 74: -3.48 -2.03 -0.76; O 144: -2.25 -0.91 2.39; O 166: -3.08 0.19 -3.88; Ga 26: -2.06 1.67 -4.12; Ga 31: -0.53 -3.85 -2.09", "about_this_form": ["Its H is bonded as at charge +1, and metals nearby trap the two further electrons. Except in Ga-rich films with no In, such forms nearly always lie over their site's form at +1 in HSE06, even with the Fermi level at the conduction edge."], "atoms": [{"line": "O 1s of atom 100", "is": "the most changed O within 4 Å", "neighbours_(and_how_many_O_each_metal_has)": "Zn at 1.86 Å (3 O), Zn at 1.90 Å (4 O), In at 2.16 Å (6 O)", "from_the_defect_Å": 2.95, "in_the_perfect_film": "Zn at 1.90 Å (3 O), Ga at 1.94 Å (4 O), Zn at 1.98 Å (4 O), In at 2.48 Å (6 O)", "moved_from_there_Å": 0.37, "initial-state_shift_in_r²SCAN_eV": -0.41, "of_which_the_change_from_the_perfect_film_eV": -1.0, "shift_with_the_hole_eV": {"r²SCAN": -0.58, "LAK": -0.6, "HSE06": -0.64}}, {"line": "Ga 2p of atom 36", "is": "the nearest metal to an H on metal", "neighbours": "O at 1.84, 1.85 and 1.86 Å; H at 1.59 Å; nearest metal Zn at 2.88 Å", "from_the_defect_Å": 1.59, "in_the_perfect_film": "O at 1.83, 1.84, 1.85 and 1.89 Å; nearest metal In at 3.06 Å", "moved_from_there_Å": 0.26, "initial-state_shift_in_r²SCAN_eV": -0.03, "of_which_the_change_from_the_perfect_film_eV": -0.09, "shift_with_the_hole_eV": {"r²SCAN": -0.29, "LAK": -0.28, "HSE06": -0.31}}, {"line": "Ga 2p of atom 46", "is": "a metal with a share of the trapped electrons", "neighbours": "O at 1.80 and 1.93 Å; nearest metal In at 2.66 Å", "from_the_defect_Å": 1.65, "in_the_perfect_film": "O at 1.80, 1.86, 1.86 and 1.94 Å; nearest metal Zn at 2.96 Å", "moved_from_there_Å": 1.07, "s_electrons_gained_in_r²SCAN": 0.2, "initial-state_shift_in_r²SCAN_eV": 0.49, "of_which_the_change_from_the_perfect_film_eV": 0.37, "shift_with_the_hole_eV": {"r²SCAN": -0.03, "LAK": -0.02, "HSE06": 0.0}}, {"line": "In 3d of atom 16", "is": "a metal with a share of the trapped electrons", "neighbours": "O at 2.13, 2.14, 2.18 and 2.19 Å; nearest metal Ga at 2.66 Å", "from_the_defect_Å": 2.27, "in_the_perfect_film": "O at 2.06, 2.09, 2.15, 2.18 and 2.23 Å; nearest metal Ga at 3.06 Å", "moved_from_there_Å": 0.28, "s_electrons_gained_in_r²SCAN": 0.07, "initial-state_shift_in_r²SCAN_eV": 0.2, "of_which_the_change_from_the_perfect_film_eV": -0.05, "shift_with_the_hole_eV": {"r²SCAN": -0.13, "LAK": -0.17, "HSE06": -0.14}}], "other_atoms_within_4_Å": {"columns": "the atom (and its neighbours), its distance from the defect in Å, its initial-state shift in r²SCAN, and the change in that from the perfect film, in eV", "rows": ["O 158 (InGa2) 2.24 -0.04 -0.04", "Zn 53 (4 O) 2.31 0.13 -0.09", "O 133 (Zn4) 2.63 -0.27 -0.21", "O 96 (InGaZn) 2.70 -0.20 0.09", "O 89 (In2GaZn) 2.70 -0.17 -0.31", "O 131 (InGaZn) 2.70 0.11 -0.10", "Zn 69 (4 O) 2.75 0.04 -0.04", "Zn 66 (4 O) 2.94 -0.17 -0.30", "O 146 (InGa2) 3.03 0.56 0.05", "Zn 57 (3 O) 3.06 0.27 -0.47", "O 156 (InZn2) 3.08 -0.39 -0.02", "Zn 65 (3 O) 3.21 0.89 0.06", "O 86 (InGaZn) 3.21 -0.08 -0.06", "O 74 (InGaZn) 3.22 0.26 -0.17", "O 144 (GaZn2) 3.40 0.55 -0.02", "O 166 (InGaZn) 3.74 -0.33 -0.33", "Ga 26 (4 O) 3.90 -0.17 -0.01", "Ga 31 (4 O) 3.96 -0.12 0.01"]}, "initial-state_shifts_in_r²SCAN_of_the_cell's_95_O": {"mean_change_from_the_perfect_film_of_the_12_within_4_Å_eV": -0.18, "greatest_eV": {"here": 1.3, "at_the_same_sites_in_the_perfect_film": 1.26}, "number_over_+0.8_eV": {"here": 2, "at_the_same_sites_in_the_perfect_film": 3}}, "rough_addition_to_the_shifts_beside_the_defect_if_it_were_alone,_with_no_background_or_free_carriers,_as_a_point_charge_in_the_film's_calculated_static_permittivity_eV": -0.3, "mean_seconds_for_one_hole_on_16_vCPUs,_with_the_last_two_starting_from_r²SCAN's_orbitals": {"the start in PBEsol": 303, "r²SCAN": 498, "LAK": 600, "HSE06": 2487}, "run_times": ["r²SCAN ground state, with core levels and field gradients, in VASP, 2 runs (168 atoms): 542 to 952 s each on 16 vCPUs (AMD EPYC, Intel Xeon).", "single points with a core hole in r²SCAN, then LAK, then HSE06, in VASP, 4 runs (168 atoms): 2,688 to 5,406 s each on 16 vCPUs (AMD EPYC, Intel Xeon).", "LAK ground state, with core levels and field gradients, in VASP (168 atoms): 851 s on 16 vCPUs (Intel Xeon).", "HSE06 ground state, with core levels and field gradients, in VASP (168 atoms): 2,290 s on 16 vCPUs (AMD EPYC)."]}